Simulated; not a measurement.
{"formula": "LiRh4In3", "space_group": "I4/mmm", "property": "plasma frequency and Fermi velocity", "method": {"name": "r²SCAN", "program": "The DFT code and BoltzTraP2 26.3.1", "known_error": "In our tests on 28 metals, its plasma frequencies missed the measured ones by 13% in the median and were mostly too high, most of all in the magnets Fe and FeSn, at 1.7 and 2.6 times the measured."}, "notes": ["BoltzTraP2 interpolated the bands from 387 irreducible k-points. The sums over the Fermi surface are at 300 K, without spin–orbit coupling. The plasma frequency is Drude's, unscreened. All electrons are taken to have one mean free path λ, which isn't calculated. Correlations that make electrons heavier are left out."], "structure": {"cell": {"a": 4.465, "c": 12.524}, "sites": [["Li", "2a", 0, 0, 0], ["Rh", "8g", 0, 0.5, 0.1235], ["In", "2b", 0, 0, 0.5], ["In", "4e", 0, 0, 0.2447]], "relaxed_in": "r²SCAN", "starting_structure": "a calculated one from the Alexandria database"}, "values": {"plasma_frequency_eV": 5.41, "rms_fermi_velocity_1e5_m_per_s": 7.26, "resistivity_times_mean_free_path_1e-16_ohm_m2": 13.2, "lowest_plasma_frequency_eV": 5.29, "highest_plasma_frequency_eV": 5.47, "resistivity_times_mean_free_path_along_best_axis_1e-16_ohm_m2": 12.9, "resistivity_times_mean_free_path_along_worst_axis_1e-16_ohm_m2": 13.7}, "ground_state": {"method": "r²SCAN", "program": "dft", "energy_above_hull_meV_per_atom": 1, "magnetic_order": "none"}, "notes_on_the_results": {"notes": ["The plasma frequency is 5.47 eV in the ab plane and 5.29 along c, with a root mean square of 5.41. On their own k-mesh, these sums have 0.33 states per eV and atom at the Fermi level.", "The resistivity times λ is 12.9 × 10⁻¹⁶ Ω m² in the ab plane and 13.7 along c, with a harmonic mean of 13.2."]}, "run_times": {"this_property": ["r²SCAN single point with band energies, 2 runs (8 atoms, 400 k-points): 15 s (bands at 65 k-points) and 23 s (bands at 161 k-points) on 4 vCPUs (Intel Xeon).", "r²SCAN single point with band energies, 3 runs (8 atoms, 400 k-points): from 6 s (bands at 387 k-points) to 12 s (bands at 320 k-points) on 16 vCPUs, summing to 29 s.", "BoltzTraP2, band interpolation and Boltzmann transport, 3 runs (8 atoms, 6 bands): from 11 s (161 irreducible k-points) to 14 s (65 irreducible k-points) on 4 vCPUs (AMD EPYC), summing to 38 s.", "Together these used 13 vCPU-minutes."]}}